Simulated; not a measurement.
{"formula": "ScN", "space_group": "Fm-3m", "property": "surface energy and band edges", "of": {"face": "(1 1 0)", "termination": "half a plane of ScN, with ScN at 1.59 Å beneath it as cut"}, "method": {"name": "r²SCAN on a slab, with HSE06 for the band edges that are marked so", "program": "dft", "known_error": "In our tests on ten faces, ionisation energies were on average 0.4 eV off in HSE06 and 0.8 in r²SCAN, and up to 1.1 and 1.7 too low (MgO), and seven faces' affinities 0.3 and 0.4 eV off on average, and up to 0.9 and 1.2; the surface energy is untested."}, "notes": ["The cut leaves half of one plane on each side, and a face that ends in a whole plane can have very different values.", "The cut breaks 28.0 Sc–N (2.25 Å) bonds per nm², for the two new faces together.", "The slab is bare and stoichiometric. A learned potential (PET-OMat) chose its cut and starting positions, from which r²SCAN relaxed it, with its middle held. A reconstruction may have been missed."], "caution": "The crystal's structure or ground state is in some doubt; see the notes after the results.", "values": {"surface_energy_J_per_m2": 2.13, "ionisation_energy_eV": 3.7, "electron_affinity_eV": 3.38, "ionisation_energy_hse06_eV": 4.06, "electron_affinity_hse06_eV": 3.14, "gap_at_face_eV": 0.33, "tensile_surface_stress_averaged_over_directions_N_per_m": 0.6, "outer_atoms_move_out_from_slab_middle_A": {"Sc": -0.21, "N": -0.18}}, "structure": {"cell": {"a": 4.498}, "sites": [["Sc", "4a", 0, 0, 0], ["N", "4b", 0.5, 0.5, 0.5]], "relaxed_in": "r²SCAN", "starting_structure": "a measured one from the Crystallography Open Database", "slab": {"atoms": 56, "thickness_A": 22.3, "surface_cell": {"a": 4.5, "b": 6.36, "gamma": 90.0}}}, "ground_state": {"method": "r²SCAN", "program": "dft", "energy_above_hull_meV_per_atom": 0, "magnetic_order": "none"}, "notes_on_the_results": {"notes": ["Another cut of this face gives 2.98 J/m².", "The remaining notes are on the crystal's structure and ground state.", "In r²SCAN, a gap as narrow as this crystal's is often half the real one, or less."]}, "run_times": {"this_property": ["The learned potential PET-OMat, screening and relaxations of candidate slabs, 3 runs (at most 128 atoms): from 19 s (1 face) to 50 s (7 faces) on 16 vCPUs (AMD EPYC), summing to 1.7 min.", "r²SCAN relaxation in a fixed cell (14 atoms, 49 k-points, cell with vacuum, 4 steps): 35 s on 4 vCPUs (Intel Xeon).", "r²SCAN relaxation in a fixed cell, 7 runs (cell with vacuum): from 6 s (20 atoms, 49 k-points, 2 steps) to 2.3 min (56 atoms, 20 k-points, 3 steps) on 16 vCPUs, summing to 5.3 min.", "r²SCAN single point, 11 runs: from 4 s (14 atoms, 36 k-points, cell with vacuum) to 25 s (40 atoms, 12 k-points, cell with vacuum) on 4 vCPUs, summing to 2.0 min.", "r²SCAN single point, 5 runs (cell with vacuum): from 14 s (30 atoms, 49 k-points) to 38 s (40 atoms, 49 k-points) on 16 vCPUs, summing to 2.2 min.", "r²SCAN single point with band energies, 4 runs (cell with vacuum): from 5 s (20 atoms, 81 k-points, bands at 28 k-points) to 2.0 min (56 atoms, 35 k-points, bands at 26 k-points) on 16 vCPUs, summing to 4.2 min.", "r²SCAN single point with band energies (2 atoms, 9×9×9 k-mesh, bands at 1 k-point): 2 s on 4 vCPUs (Intel Xeon).", "HSE06 single point with band energies (2 atoms, 9×9×9 k-mesh, bands at 1 k-point): 10 s on 16 vCPUs (AMD EPYC).", "HSE06 single point, 4 runs (cell with vacuum): from 26 s (14 atoms, 36 k-points) to 7.3 min (40 atoms, 12 k-points) on 16 vCPUs, summing to 15 min.", "Together these used 7.9 vCPU-hours.", "These runs were for 4 cuts of its faces together."]}}